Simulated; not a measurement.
{"formula": "BaSrMnS3", "space_group": "Cmcm", "property": "refractive index and optical absorption", "method": {"name": "r²SCAN+rVV10 by independent particles, moved to HSE06's gap, without excitons, local fields, phonons or spin–orbit coupling", "program": "dft", "known_error": "We have no test on magnets, and in our tests on 54 other crystals with direct gaps over 1.2 eV, it missed the refractive index measured below the gap by 3% on average."}, "notes": ["In a magnet one shift for all transitions is crude, and those within an ion's own shell, which colour many such crystals, are missing.", "The onsets share the error of HSE06's gap. In our tests on eight chalcogenides of divalent manganese, HSE06 missed the measured gap by 0.3 eV on average, and was about 1 eV too narrow in the one oxide.", "The remaining notes are on the crystal's structure and ground state.", "Without a U, the gap in r²SCAN+rVV10 of a compound with moments on an open d shell can be several times too narrow.", "r²SCAN+rVV10 can choose the wrong magnetic order, or give one to a crystal that really has none."], "caution": "Some of these results are doubtful; see the notes after them.", "values": {"refractive_index_at_long_wavelengths": 2.17, "electronic_permittivity": 4.71, "refractive_index_at_589_nm": 2.27, "refractive_index_at_589_nm_by_polarisation": {"along a": 2.31, "along b": 2.24, "along c": 2.27}, "birefringence_at_long_wavelengths": 0.056, "birefringence_at_589_nm": 0.076, "abbe_number": 14, "onset_of_direct_absorption_at_1_per_μm_eV": 3.37, "onset_above_band_gap_eV": 0.59, "onset_of_direct_absorption_at_10_per_μm_eV": 3.56, "direct_absorption_at_589_nm_per_μm": 0, "efficiency_of_an_ideal_solar_cell_0.5_μm_thick_by_direct_absorption_percent": 1.8}, "structure": {"cell": {"a": 4.187, "b": 13.604, "c": 11.254}, "sites": [["Ba", "4c", 0, 0.2522, 0.25], ["Sr", "4a", 0, 0, 0], ["Mn", "4c", 0, 0.5313, 0.25], ["S", "4c", 0, 0.9337, 0.25], ["S", "8f", 0, 0.3624, 0.584]], "relaxed_in": "r²SCAN+rVV10", "starting_structure": "a calculated one from the Open Quantum Materials Database"}, "ground_state": {"method": "r²SCAN+rVV10", "program": "dft", "energy_above_hull_meV_per_atom": 59, "magnetic_order": "antiferromagnetic"}, "notes_on_the_results": {"notes": ["Every transition is moved up by 0.88 eV, which makes the least direct gap 2.77 eV, as in HSE06. That is also its band gap.", "The transition across r²SCAN+rVV10's least direct gap is forbidden or nearly so: its Kane energy 2|p|²/m is under 0.01 eV. The first transition at that point whose mean Kane energy is 1 eV or more lies 1.31 eV higher.", "Direct absorption that is under 1 per μm, but can still matter in a thick piece, begins at the least direct gap of 2.77 eV.", "Some polarisation reaches 1 per μm at 3.27 eV, and at 3.43 eV all of them do, a spread of 0.16 eV. By axis, it is first reached at 3.43 eV along a, 3.38 eV along b and 3.27 eV along c.", "Up to 10 eV, the mean ε₂, smoothed by 0.1 eV, has peaks of 2.7 at 3.8 eV, 5.8 at 5.6 eV and 6.3 at 7.5 eV.", "Sunlight (AM1.5G) offers 3.3 mA/cm² above the band gap of 2.77 eV, of which a film 500 nm thick on a mirror, with no reflection at its front, absorbs 0.8. With only the radiative loss of a perfect absorber with that gap, a film's efficiency would be 1.8%.", "The order of its spins splits polarisations that the given structure makes alike, so the spread of the onsets is unsure, and the birefringence may owe something to that order."]}, "run_times": {"this_property": ["HSE06 single point with band energies (24 atoms, 12 k-points, bands at 7 k-points, spin-polarised): 35 s on 32 vCPUs (AMD EPYC).", "r²SCAN+rVV10 single point with independent-particle optics (24 atoms, 72 k-points, 36-point k-mesh for the optics, 281 bands, k·p interpolation between the k-points, spin-polarised): 2.2 min on 16 vCPUs (AMD EPYC).", "r²SCAN+rVV10 single point with independent-particle optics (24 atoms, 72 k-points, 1 k-point for the optics, 103 empty bands, spin-polarised): 1.8 min on 16 vCPUs (AMD EPYC).", "Together these used 83 vCPU-minutes."]}}